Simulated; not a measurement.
{"formula": "Li4ZnSe3", "space_group": "Cc", "property": "orbital make-up of the electronic states", "method": {"name": "r²SCAN, with Löwdin's projections of the states", "program": "our DFT code", "known_error": "In our tests on 61 crystals, our DFT code and VASP agreed within 0.05 eV on a centre and 1 point on a share nine times in ten, but another choice of orbitals often changes a share by 10 to 60% of itself, and typically moves a centre by 0.1 eV, or by 0.3 for an early metal's d and 0.7 for a metal's p."}, "notes": ["Our DFT code projects the states on free atoms' orbitals, made orthogonal by Löwdin's method, and our own script averages over energy, so counts and shares are approximate.", "A shell's centre is the mean energy of the middle 80% of its filled states, over all its element's atoms, and its marks are the means around their 10% and 90% points. Its count includes its share of the bonds, so a formally empty shell has one too.", "In our tests against measurement (in arXiv:1505.05245 and arXiv:2007.11150), r²SCAN put the d states of Zn and Cd 1.6 to 3.2 eV too high.", "Energies are from the valence-band top, and states are counted down to −17 eV. A shell may have gaps between its marks, so its centre is a mean and needn't be a level. Weight in a distant band can pull a mark far out, and the centre too.", "The shares of the highest filled and the lowest empty state are means over any states that are degenerate with them. Those within 0.3 eV can differ, since a flatter band nearby can outweigh that state.", "These states are calculated without spin–orbit coupling, which would split Se 4p.", "The remaining notes are on the crystal's structure and ground state.", "The gap in r²SCAN is typically 20 to 30% too narrow, by our tests."], "caution": "Some of these results are doubtful; see the notes after them.", "structure": {"cell": {"a": 13.261, "b": 6.011, "c": 8.387, "beta": 108.17}, "sites": [["Li", "4a", 0, 0.2528, 0], ["Li", "4a", 0.0007, 0.2495, 0.5409], ["Li", "4a", 0.1584, 0.2339, 0.3506], ["Li", "4a", 0.3159, 0.2488, 0.1604], ["Zn", "4a", 0.3166, 0.235, 0.7188], ["Se", "4a", -0.0181, 0.5298, 0.7612], ["Se", "4a", 0.1618, 0.0111, 0.6053], ["Se", "4a", 0.3317, 0.4825, 0.4328]], "relaxed_in": "r²SCAN", "starting_structure": "a guess, made by putting other elements into a known structure and scaling its cell"}, "values": {"filled_shells": {"Zn 3d": {"electrons_per_atom": 10.0, "centre_eV": -6.29, "lower_mark_eV": -6.4, "upper_mark_eV": -6.2}, "Se 4p": {"electrons_per_atom": 5.3, "centre_eV": -1.63, "lower_mark_eV": -3.4, "upper_mark_eV": -0.5}}, "shares_within_0.3_eV_of_the_valence_band_top_percent": {"Se 4p": 96, "Zn 3d": 1, "the rest": 2}, "shares_within_0.3_eV_of_the_conduction_band_bottom_percent": {"Se 4p": 20, "the rest": 80}, "shares_of_the_highest_filled_state_percent": {"Se 4p": 97, "Zn 3d": 1, "the rest": 1}, "shares_of_the_lowest_empty_state_percent": {"Se 4p": 16, "the rest": 84}}, "ground_state": {"method": "r²SCAN", "program": "our DFT code", "energy_above_hull_meV_per_atom": 56, "magnetic_order": "none"}, "notes_on_the_results": {"notes": ["The rest of the states lies in shells that aren't named, such as most elements' outer s, or in no orbital, as between the atoms. At the conduction-band bottom it is so large that the named shells are a poor description. Most metals' empty p shells aren't projected on, so their neighbours' counts and shares take in part of that weight.", "The remaining notes are on the crystal's structure and ground state.", "The crystal's relaxation moved far from the starting structure."]}, "run_times": {"this_property": ["Our DFT code, r²SCAN single point with density of states (16 atoms, 100 k-points, 700-point k-mesh for the density of states): 97 s on 16 vCPUs (Intel Xeon)."]}}